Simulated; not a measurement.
{"formula": "Li2ZrTiRh2Sn2", "space_group": "P-4m2", "property": "spin–orbit splittings at the band edges", "method": {"name": "r²SCAN with spin–orbit coupling", "program": "dft", "known_error": "In our tests on 11 semiconductors with no atom heavier than tellurium, r²SCAN's split-off energies were typically 5% under the measured ones (in Carrier and Wei, arXiv:cond-mat/0403409), while its gaps are usually too narrow, and its spin splittings have had only one test against measurement (Sakano et al., arXiv:1205.3005)."}, "notes": ["The bands, and so the gap, were made self-consistent with spin–orbit coupling, with no atom moved.", "Coordinates of k are in the reciprocal axes of the conventional cell.", "The remaining notes are on the crystal's structure and ground state.", "In an intermetallic compound, boride, carbide or silicide of a transition metal, the gap in r²SCAN can be too wide as well as too narrow."], "values": {"r²SCAN_gap_without_the_coupling_eV": 1.22, "r²SCAN_gap_with_the_coupling_eV": 1.21, "valence_top_at": "near k = (0.49, 0, 0.5)", "conduction_bottom_at": "M", "valence_spin_splitting_meV": 2, "valence_spin_splitting_coefficient_α_eV_Å": 0.06, "conduction_spin_splitting_meV": 0, "conduction_spin_splitting_coefficient_α_eV_Å": "under 0.05"}, "structure": {"cell": {"a": 4.49, "c": 6.368}, "sites": [["Li", "2g", 0, 0.5, 0.264], ["Zr", "1a", 0, 0, 0], ["Ti", "1c", 0.5, 0.5, 0.5], ["Rh", "2g", 0, 0.5, 0.7422], ["Sn", "1b", 0.5, 0.5, 0], ["Sn", "1d", 0, 0, 0.5]], "relaxed_in": "r²SCAN", "starting_structure": "a calculated one from the Open Quantum Materials Database"}, "ground_state": {"method": "r²SCAN", "program": "dft", "energy_above_hull_meV_per_atom": 7, "magnetic_order": "none"}, "notes_on_the_results": {"notes": ["Without the coupling, neither edge is a threefold level that lies clear of the other bands, so no split-off energy is given.", "Spins at the valence edge: the band's two branches lie 1.6 meV apart. The edge lies 0.015 Å⁻¹ from R, where time reversal makes them meet, and under 1 meV higher than the band there. Near R they part by 2αk, with a linear coefficient α of 0.06 eV Å across [0 0 1] and next to nothing along it. The spins circle round the point at right angles to k, in Rashba's pattern. Their component along any one axis makes up at most 56% of their squared length, with each direction of k weighted by its splitting squared. The points that are equivalent to it, or nearly, have other axes, and over them all the share is 50%. Rashba's pattern makes up 100% of the spins' squared length, with the same weights.", "Spins at the conduction edge: the band's two branches lie within 1 meV of each other. Near M they have no splitting that is linear in k, or one with a coefficient under 0.05 eV Å. The fit gives about 0.038, which is too small to be resolved here."]}, "run_times": {"this_property": ["r²SCAN+SOC single point with band energies (8 atoms, 64 k-points, with a search for the band edges over many further k-points): 9 s on 16 vCPUs (AMD EPYC)."]}}